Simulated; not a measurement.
{"formula": "Na2Sn3Cl8", "space_group": "C2/m", "property": "effective masses", "method": {"name": "r²SCAN+rVV10 without spin–orbit coupling or phonons, as the bare bands' conductivity masses, averaged over each edge's carriers at 300 K", "program": "The DFT code and BoltzTraP2 26.3.1", "known_error": "We have no test on bands as narrow as its holes', whose masses depend strongly on the functional, and whose real carriers often hop as small polarons, while in our tests the electrons' masses of 12 semiconductors were 8% off HSE06's."}, "notes": ["A carrier's mass is the harmonic mean over directions.", "The distance to the next band is the least at one k-point, among the states within 0.1 eV of the edge.", "Spin–orbit coupling on its heavy atoms can change the masses markedly.", "Coordinates of k are in the reciprocal axes of the conventional cell.", "The remaining notes are on the crystal's structure and ground state.", "The gap of a halide in r²SCAN+rVV10 is typically 25 to 35% too narrow, by our tests."], "caution": "The crystal's structure or ground state is in some doubt; see the notes after the results.", "structure": {"cell": {"a": 12.89, "b": 8.028, "c": 7.087, "beta": 92.14}, "sites": [["Na", "4i", 0.2793, 0, 0.9775], ["Sn", "2a", 0, 0, 0], ["Sn", "4h", 0, 0.247, 0.5], ["Cl", "4i", 0.1427, 0, 0.3077], ["Cl", "4i", 0.3902, 0, 0.646], ["Cl", "8j", 0.1311, 0.2381, 0.8322]], "relaxed_in": "r²SCAN+rVV10", "starting_structure": "a calculated one from the Alexandria database"}, "values": {"electron_mass_mₑ": 0.71, "electron_masses_by_direction_mₑ": {"along b": 0.48, "at 7° from c": 0.59, "at 7° from the normal to the bc plane": 2.1}, "electron_density_of_states_mass_mₑ": 0.77, "effective_density_of_conduction_states_at_300_K_per_cm3": 1.7e+19, "conduction_bottom_at": "zone-boundary point k = (1, 0, 0)", "distance_to_the_next_conduction_band_eV": 0.43, "hole_mass_mₑ": 4.0, "hole_masses_by_direction_mₑ": {"at 11° from a": 1.8, "along b": 6.5, "at 11° from the normal to the ab plane": 20}, "hole_density_of_states_mass_mₑ": 6.7, "effective_density_of_valence_states_at_300_K_per_cm3": 4.3e+20, "valence_top_at": "zone-boundary point k = (1, 0, 0)", "distance_to_the_next_valence_band_eV": 0.27}, "ground_state": {"method": "r²SCAN+rVV10", "program": "dft", "energy_above_hull_meV_per_atom": 81, "magnetic_order": "none"}, "notes_on_the_results": {"notes": ["The remaining notes are on the crystal's structure and ground state.", "The crystal's relaxation moved far from the starting structure."]}, "run_times": {"this_property": ["r²SCAN+rVV10 single point with band energies, 5 runs (13 atoms, 30 k-points): from 9 s (bands at 46 k-points) to 22 s (bands at 320 k-points) on 16 vCPUs (Intel Xeon), summing to 85 s.", "r²SCAN+rVV10 single point with band energies (13 atoms, 30 k-points, bands at 1 k-point): 10 s on 4 vCPUs (Intel Xeon).", "BoltzTraP2, band interpolation and Boltzmann transport (13 atoms, 4 bands, 558 irreducible k-points): 6 s on 4 vCPUs (AMD EPYC).", "Together these used 24 vCPU-minutes."]}}